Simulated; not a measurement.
{"material": "amorphous SiO₂/largely crystalline HfO₂ with an oxide layer of Ho", "family": "dipole layers between amorphous silica and largely crystalline hafnia", "design": {"dopant": "Ho", "codopant": null, "share": 50}, "added_cations_1e14_per_cm2": {"Ho": 7.26}, "method": "Learned potentials made this structure. NEP89 quenched the two films, and PET-MAD relaxed them, and then, with every mass set to 25 u, melted the middle of the stack at 5000 K, held it at 3200 K for 4.5 ps, cooled it to 1400 K in 9 ps and then to 100 K, and relaxed it. r²SCAN in our DFT code at 500 eV (PAW, Γ point, dipole correction) then relaxed it for up to 12 steps, towards 0.12 eV/Å. Atoms tagged 0 stayed where the potentials put them, and those tagged 2 moved as one body. The undoped stacks' and crystalline oxides' values were calculated beforehand in our DFT code, with the same PAW files. A threshold shift is the vacuum step of a blank, which is the same stack with a layer of HfO₂, less this stack's. The learned potential is poor for open 4f shells, so it melted Y in place of Ho, and only the DFT relaxation tells the two apart. There Ho is trivalent, with its 4f electrons held in the core, so their levels are left out of the gap.", "check_against_measurements": "This method missed its check: for six elements, differences between mean shifts were 0.32 V off, where 0.25 was allowed and predicting no change gives 0.44. That supports a large change's direction, and not its size. The other quantities are unchecked. No measured shift was compared for Ho.", "limits": "There is no silicon channel, gate metal or fixed charge, and the layer was put at the interface by hand. The potentials have no explicit long-range electrostatics. PET-MAD's energies favour large dipoles more than r²SCAN's do, so it probably exaggerates differences between layers. The slab's free faces can set its gap. The melt's height is fixed by an assumed volume for each oxide, which the added thickness mostly repeats.", "note": "This is one small glass. Its step scatters from glass to glass by 0.6 to 1.2 V, depending on the layer, so only the mean of many is a prediction. A state's shares are as our DFT code divides it among the atoms, and another division would give other shares.", "caution": "Some of these results are doubtful; see the notes after them.", "zero_of_the_shifts": "The blank only adds HfO₂ to HfO₂, which should shift nothing, yet its vacuum step lies 0.26 ± 0.05 V from that of the stack with no layer, for an unknown cause. So the zero of these shifts is unsure by about that much, and those from the blank were mostly more negative than the measured ones.", "threshold_shift_of_all_cells_V": {"mean": -0.288, "standard_error": 0.065, "cells": 128, "mean_from_the_stack_with_no_layer": -0.023}, "r2SCAN": {"vacuum_step_hafnia_less_silica_eV": -0.904, "slab_gap_eV": 4.49, "highest_filled_state_shares": {"Si": 0.0, "O": 0.95, "Hf": 0.05, "Ho": 0.0}, "lowest_empty_state_shares": {"Si": 0.03, "O": 0.53, "Hf": 0.32, "Ho": 0.12}, "threshold_shift_V": -1.498, "largest_force_left_eV_per_angstrom": 0.1, "dopants": {"Ho": {"effective_coordination_number": 5.17, "oxygen_bond_angstrom": 2.243, "share_of_its_oxygens_on_Si": 0.53, "share_of_its_oxygens_on_Hf": 0.59}}, "Si_O_Si_bridges": 39, "oxygens_on_one_Si": 18, "O_O_bonds": 0}, "structure_from_the_learned_potentials": {"cell_angstrom": [10.5, 10.5, 29.0], "elements": "Si O O O O O Si Si Si O O Si O O O O Si O Si O O Si Si O O O Si O O Si O O Si Si O Si O Si O O Si Si Si O O O O O Si O O O O O O O O O Si O O O Si O Si O Si O O O Si O Hf Hf Hf O O O O O O O O O O O O Hf Hf Hf O O Hf Hf Hf O Hf Hf O Hf Hf O O O O O Hf O O O Hf Hf O Hf O O O Hf O Hf O O O O O O O O Hf O O O O O O Hf Hf Hf O Hf O O O O Ho O Ho O O O O O Ho Ho O Ho O Ho O O O Ho O Ho", "tags": "11100010111010010101100000010100011110001100100101010010101101101001010122221122211221111112112221212121112211112111221221111222221221212221112211111111111111111111", "positions_angstrom": [[9.615, 5.033, 11.206], [9.035, 5.214, 9.722], [4.209, 8.622, 11.968], [1.648, 9.165, 5.509], [3.771, 7.743, 5.131], [7.476, 1.032, 5.772], [4.684, 1.059, 15.209], [8.667, 5.42, 8.185], [8.145, 3.616, 13.472], [0.756, 0.701, 12.863], [4.45, 0.603, 9.813], [5.131, 8.196, 5.918], [0.252, 8.245, 13.786], [7.151, 5.95, 8.065], [3.136, 3.356, 7.074], [5.369, 2.894, 11.298], [9.757, 3.975, 6.162], [8.148, 1.979, 13.6], [4.71, 3.02, 7.046], [2.012, 1.988, 11.132], [2.186, 4.091, 9.354], [0.182, 9.459, 6.125], [2.316, 7.725, 5.827], [6.136, 0.165, 7.794], [9.752, 8.157, 5.787], [8.655, 4.036, 7.351], [6.038, 0.501, 6.234], [2.066, 9.746, 10.987], [9.465, 2.635, 5.357], [1.948, 3.631, 10.91], [4.958, 1.707, 6.108], [1.26, 6.576, 5.408], [10.224, 6.617, 5.972], [2.848, 8.335, 11.158], [3.125, 1.152, 15.695], [5.309, 2.029, 9.974], [6.678, 4.319, 13.593], [5.891, 5.716, 7.076], [1.317, 1.88, 8.376], [0.708, 3.971, 6.88], [5.855, 10.324, 9.349], [3.313, 5.619, 15.386], [0.189, 0.71, 8.534], [9.818, 6.382, 7.544], [6.604, 9.527, 12.489], [0.458, 9.828, 7.7], [9.933, 0.17, 5.409], [6.718, 1.057, 10.145], [9.016, 1.282, 6.125], [0.473, 4.17, 11.218], [6.062, 6.858, 5.902], [0.019, 0.518, 10.137], [9.345, 1.273, 7.746], [4.539, 5.926, 7.968], [3.386, 7.635, 9.769], [2.402, 7.455, 7.437], [9.823, 6.499, 11.876], [9.585, 5.311, 5.234], [1.187, 0.566, 11.302], [2.967, 4.101, 12.054], [4.741, 8.423, 7.488], [1.871, 7.269, 11.886], [0.581, 6.969, 12.865], [5.104, 2.772, 8.59], [5.814, 8.414, 11.639], [5.697, 9.625, 5.411], [1.774, 3.389, 7.945], [8.598, 4.046, 11.978], [5.662, 4.224, 6.476], [2.505, 4.172, 15.208], [3.788, 7.325, 8.244], [6.051, 8.884, 10.014], [4.38, 4.596, 23.429], [7.88, 9.848, 23.448], [6.13, 1.931, 22.333], [7.88, 0.816, 22.055], [2.595, 9.821, 19.133], [5.942, 9.962, 19.726], [6.132, 8.554, 23.817], [4.381, 3.343, 21.845], [7.884, 8.598, 21.862], [7.789, 7.817, 18.072], [7.82, 10.37, 17.977], [6.128, 5.743, 23.862], [6.127, 0.497, 23.869], [4.427, 2.215, 18.069], [6.212, 2.546, 20.25], [6.127, 3.2, 17.257], [0.896, 8.766, 19.781], [4.389, 8.772, 19.784], [7.756, 5.368, 18.804], [4.38, 0.815, 22.047], [6.072, 6.366, 17.866], [9.557, 6.206, 18.481], [4.38, 9.85, 23.444], [0.88, 0.817, 22.048], [0.88, 4.597, 23.435], [8.001, 3.599, 19.805], [4.383, 8.595, 21.861], [9.491, 1.002, 18.279], [7.879, 4.596, 23.433], [8.99, 4.357, 14.634], [2.63, 0.5, 23.865], [9.523, 2.18, 20.129], [0.73, 2.196, 18.166], [0.68, 7.7, 18.094], [2.632, 7.186, 22.342], [9.627, 3.304, 23.808], [9.819, 4.731, 19.946], [2.563, 7.471, 20.222], [4.285, 3.29, 19.777], [7.686, 8.981, 19.718], [9.633, 8.556, 23.818], [7.08, 9.273, 16.438], [6.157, 7.44, 20.178], [9.489, 6.387, 16.238], [7.881, 6.071, 22.049], [9.63, 1.934, 22.337], [2.67, 4.592, 19.518], [9.632, 7.187, 22.343], [2.632, 5.744, 23.862], [7.967, 2.591, 17.971], [9.638, 7.46, 20.172], [9.778, 10.02, 19.617], [2.583, 2.114, 20.171], [2.632, 3.304, 23.8], [0.876, 3.344, 21.851], [9.631, 0.499, 23.869], [2.63, 1.933, 22.331], [7.88, 3.344, 21.848], [4.46, 7.648, 18.181], [9.63, 5.744, 23.863], [0.882, 6.069, 22.049], [8.607, 9.428, 15.267], [0.881, 8.594, 21.861], [0.429, 4.715, 15.5], [0.88, 9.851, 23.444], [6.131, 7.186, 22.341], [6.129, 3.302, 23.802], [0.929, 3.553, 19.628], [4.168, 5.526, 16.767], [6.733, 4.907, 16.468], [4.382, 6.069, 22.044], [2.63, 8.556, 23.815], [9.879, 0.802, 14.572], [0.592, 4.907, 17.735], [5.012, 5.057, 12.341], [4.211, 5.922, 14.105], [6.157, 6.864, 11.869], [2.008, 6.567, 15.894], [5.42, 4.581, 18.74], [0.456, 2.674, 14.924], [2.546, 1.092, 17.841], [2.378, 2.439, 13.824], [6.358, 7.453, 16.058], [6.375, 1.108, 12.536], [0.052, 0.092, 16.697], [2.585, 6.312, 18.146], [5.633, 2.326, 15.597], [5.507, 10.268, 15.712], [0.753, 5.652, 13.786], [7.508, 6.065, 14.887], [4.47, 1.262, 13.593], [0.122, 8.256, 15.927]]}, "structure_after_r2SCAN": {"cell_angstrom": [10.5, 10.5, 29.0], "elements": "Si O O O O O Si Si Si O O Si O O O O Si O Si O O Si Si O O O Si O O Si O O Si Si O Si O Si O O Si Si Si O O O O O Si O O O O O O O O O Si O O O Si O Si O Si O O O Si O Hf Hf Hf O O O O O O O O O O O O Hf Hf Hf O O Hf Hf Hf O Hf Hf O Hf Hf O O O O O Hf O O O Hf Hf O Hf O O O Hf O Hf O O O O O O O O Hf O O O O O O Hf Hf Hf O Hf O O O O Ho O Ho O O O O O Ho Ho O Ho O Ho O O O Ho O Ho", "tags": "11100010111010010101100000010100011110001100100101010010101101101001010122221122211221111112112221212121112211112111221221111222221221212221112211111111111111111111", "positions_angstrom": [[9.646, 5.054, 11.15], [9.001, 5.105, 9.691], [4.26, 8.652, 11.966], [1.648, 9.165, 5.509], [3.771, 7.743, 5.131], [7.476, 1.032, 5.772], [4.378, 1.123, 14.94], [8.667, 5.42, 8.185], [7.996, 3.742, 13.454], [0.741, 0.812, 12.804], [4.458, 0.586, 9.8], [5.131, 8.196, 5.918], [0.166, 8.348, 13.5], [7.151, 5.95, 8.065], [3.136, 3.356, 7.074], [5.285, 2.944, 11.264], [9.757, 3.975, 6.162], [8.017, 2.111, 13.525], [4.71, 3.02, 7.046], [2.054, 2.0, 11.049], [2.146, 4.151, 9.324], [0.182, 9.459, 6.125], [2.316, 7.725, 5.827], [6.136, 0.165, 7.794], [9.752, 8.157, 5.787], [8.655, 4.036, 7.351], [6.038, 0.501, 6.234], [2.098, 9.762, 11.0], [9.465, 2.635, 5.357], [1.908, 3.632, 10.851], [4.958, 1.707, 6.108], [1.26, 6.576, 5.408], [10.224, 6.617, 5.972], [2.905, 8.368, 11.16], [2.846, 1.255, 15.462], [5.286, 2.03, 9.972], [6.497, 4.366, 13.452], [5.891, 5.716, 7.076], [1.317, 1.88, 8.376], [0.708, 3.971, 6.88], [5.892, 10.339, 9.373], [3.076, 5.751, 15.22], [0.189, 0.71, 8.534], [9.818, 6.382, 7.544], [6.586, 9.702, 12.526], [0.458, 9.828, 7.7], [9.933, 0.17, 5.409], [6.706, 1.104, 10.168], [9.016, 1.282, 6.125], [0.389, 4.019, 11.181], [6.062, 6.858, 5.902], [0.034, 0.503, 10.13], [9.345, 1.273, 7.746], [4.539, 5.926, 7.968], [3.439, 7.648, 9.774], [2.402, 7.455, 7.437], [9.978, 6.595, 11.51], [9.585, 5.311, 5.234], [1.217, 0.588, 11.272], [2.883, 4.172, 11.995], [4.741, 8.423, 7.488], [1.985, 7.263, 11.888], [0.559, 7.042, 12.676], [5.104, 2.772, 8.59], [5.88, 8.511, 11.723], [5.697, 9.625, 5.411], [1.774, 3.389, 7.945], [8.569, 4.292, 12.055], [5.662, 4.224, 6.476], [2.279, 4.304, 15.108], [3.788, 7.325, 8.244], [6.121, 8.907, 10.069], [3.977, 5.019, 23.068], [7.477, 10.272, 23.086], [5.727, 2.355, 21.971], [7.477, 1.24, 21.694], [2.23, 10.215, 18.791], [5.57, 10.354, 19.302], [5.728, 8.977, 23.456], [3.978, 3.766, 21.483], [7.48, 9.021, 21.501], [7.446, 8.214, 17.745], [7.504, 10.745, 17.558], [5.725, 6.167, 23.501], [5.724, 0.921, 23.507], [3.973, 2.625, 17.663], [5.796, 2.796, 19.932], [5.723, 3.478, 16.852], [0.527, 9.177, 19.423], [4.034, 9.154, 19.413], [7.437, 5.8, 18.388], [3.977, 1.239, 21.686], [5.736, 6.66, 17.503], [9.232, 6.593, 18.167], [3.976, 10.274, 23.083], [0.476, 1.24, 21.687], [0.477, 5.021, 23.074], [7.497, 4.019, 19.425], [3.979, 9.019, 21.5], [9.106, 1.415, 17.998], [7.475, 5.019, 23.072], [8.722, 4.488, 14.683], [2.227, 0.923, 23.504], [9.074, 2.582, 19.775], [0.296, 2.645, 17.812], [0.377, 8.049, 17.761], [2.228, 7.609, 21.98], [9.223, 3.727, 23.447], [9.401, 5.103, 19.598], [2.179, 7.874, 19.866], [3.914, 3.618, 19.414], [7.309, 9.387, 19.373], [9.23, 8.98, 23.457], [6.921, 9.497, 16.087], [5.786, 7.857, 19.842], [9.188, 6.722, 15.934], [7.477, 6.495, 21.688], [9.226, 2.358, 21.975], [2.349, 4.978, 19.218], [9.228, 7.61, 21.982], [2.229, 6.168, 23.501], [7.538, 2.956, 17.64], [9.274, 7.867, 19.816], [9.395, 10.423, 19.31], [2.165, 2.492, 19.797], [2.228, 3.728, 23.439], [0.472, 3.767, 21.49], [9.228, 0.923, 23.508], [2.227, 2.356, 21.97], [7.476, 3.768, 21.486], [4.12, 7.966, 17.841], [9.227, 6.168, 23.502], [0.478, 6.492, 21.687], [8.516, 9.626, 14.994], [0.477, 9.018, 21.5], [0.199, 4.865, 15.348], [0.477, 10.274, 23.082], [5.728, 7.61, 21.98], [5.726, 3.725, 23.44], [0.553, 3.969, 19.293], [3.884, 5.715, 16.635], [6.341, 5.172, 16.099], [3.978, 6.492, 21.683], [2.227, 8.98, 23.454], [9.76, 0.984, 14.395], [0.314, 5.282, 17.485], [4.898, 5.148, 12.257], [4.036, 5.967, 13.967], [6.254, 6.983, 12.126], [1.79, 6.753, 15.619], [5.308, 4.808, 18.527], [0.253, 2.865, 14.712], [2.063, 1.458, 17.506], [2.18, 2.59, 13.667], [6.144, 7.679, 15.71], [6.193, 1.254, 12.594], [-0.126, 0.422, 16.502], [2.253, 6.682, 17.884], [5.353, 2.404, 15.248], [5.276, 10.366, 15.342], [0.511, 5.705, 13.587], [7.274, 6.3, 14.566], [4.142, 1.308, 13.33], [-0.101, 8.475, 15.608]]}, "notes_on_the_results": {"known_limit": "Where our DFT code holds a lanthanide's 4f shell in the core, it uses pslibrary's PAW files with an added f projector. That projector was set by agreement with VASP, so a repeat in VASP isn't wholly independent. "}, "run_times": ["melt and quench of 2 cells with the learned potential PET-MAD, 64 runs (164 atoms): 2,412 to 5,199 s each on 4 vCPUs (AMD EPYC, Intel Xeon).", "r²SCAN relaxation in our DFT code, 128 runs (164 atoms): 117 to 1,041 s each on 16 vCPUs (AMD EPYC, Intel Xeon).", "HSE06 single point in our DFT code, 4 runs (164 atoms): 493 to 879 s each on 16 vCPUs (AMD EPYC, Intel Xeon)."]}